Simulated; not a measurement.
{"formula": "Cu2HgSnS4", "space_group": "I-42m", "property": "a calculation that gave no result", "of": {"calculation": "the Boltzmann equation for a metal", "settings": {"spin-orbit": false, "functional": "r2SCAN"}}, "method": {"name": "An attempt at harmonic phonons and their coupling to the electrons by linear response in r²SCAN, without spin–orbit coupling, and then at the Boltzmann equation", "program": "dft"}, "notes": ["The remaining notes are on the crystal's structure and ground state.", "r²SCAN puts Cu's and Ag's filled d levels too high, so such a compound's gap is typically 0.6 to 1.1 eV too narrow, and can close."], "structure": {"cell": {"a": 5.587, "c": 10.934}, "sites": [["Cu", "4d", 0, 0.5, 0.25], ["Hg", "2a", 0, 0, 0], ["Sn", "2b", 0, 0, 0.5], ["S", "8i", 0.2399, 0.2399, 0.3588]], "relaxed_in": "r²SCAN", "starting_structure": "a calculated one from the Materials Project"}, "ground_state": {"method": "r²SCAN", "program": "dft", "energy_above_hull_meV_per_atom": 6, "magnetic_order": "none"}, "notes_on_the_results": {"notes": ["No value is given. The calculation couldn't be completed. There were 2 runs, in which the phonons' mesh, the k-points and the Fermi surface's mesh stood for supercells of the following widths. At 11, 34 and 89 Å, the run couldn't be completed. At 16, 31 and 94 Å, the same happened."]}, "run_times": {"this_calculation": ["r²SCAN single point, 2 runs (8 atoms): 7 s (75 k-points) and 16 s (600 k-points) on 4 vCPUs (AMD EPYC).", "r²SCAN relaxation (8 atoms, 245 k-points, 2 steps): 11 s on 4 vCPUs (AMD EPYC).", "r²SCAN DFPT electron–phonon coupling with its ground state, Boltzmann resistivity and Eliashberg equations, stopped by an error, 2 runs (8 atoms): 22 min (6×6×6 k-mesh, 2×2×2 q-mesh) and 39 min (128 k-points, 16-point q-mesh) on 60 vCPUs (Intel Xeon).", "Together these used 61 vCPU-hours."]}}